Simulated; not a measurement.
{"formula": "Sc4InGeN2", "space_group": "P-6m2", "property": "optical response and colour of a metal", "method": {"name": "r²SCAN", "program": "dft", "known_error": "In our tests on 21 metals, its reflectance near 633 nm missed the measured one by 4 percentage points in the median, but by 19 to 28 in copper, TiN and AuAl₂, and in an earlier test by 38 in VN."}, "notes": ["The spectrum is that of independent particles, without local fields or spin–orbit coupling. The free electrons' damping isn't calculated, but taken as 0.1 eV. The transitions between bands are smeared by 0.1 eV, and their lifetimes, which would smooth peaks and dips, are left out.", "The lowest plasmon is taken as the first energy at which ε₁ rises through zero with an ε₂ under 2, or under 5 if that zero is sharp. The strongest peak of energy loss can lie far higher. Over 8 eV ε₁ often grazes zero, so the plasmon can be many eV wide, and another zero could have counted. Its energy hasn't been tested against measurement."], "values": {"unscreened_plasma_energy_of_free_electrons_eV": 3.97, "least_unscreened_plasma_energy_over_polarisations_eV": 1.16, "polarisation_of_plasmon_and_onset": "across c", "lowest_plasmon_eV": 13.36, "interband_onset_eV": null, "reflectance_percent": {"450 nm": 44, "550 nm": 51, "633 nm": 54, "650 nm": 54}, "permittivity_at_633_nm": {"ε1": -1.3, "ε2": 12}, "interband_ε2": {"0.5 eV": 26, "0.75 eV": 18, "1 eV": 29, "1.25 eV": 38, "1.5 eV": 19, "2 eV": 12, "3 eV": 11, "5 eV": 8.1}, "plasmonic_quality_−ε1/ε2_at_633_nm": 0.11, "colour_CIELAB": {"L*": 77, "a*": 1, "b*": 7, "C*": 7}, "sunlight_absorbed_by_an_opaque_piece_percent": 45, "daylight_through_a_10_nm_film_percent": 33, "width_of_hyperbolic_range_eV": 0.24, "absorption_of_a_small_sphere_in_water_um2_per_um3": {"400 to 700 nm": 21, "700 to 1350 nm": 4.8}, "mean_interband_ε2_from_800_to_2500_nm": 26}, "structure": {"cell": {"a": 3.254, "c": 14.162}, "sites": [["Sc", "2g", 0, 0, 0.348], ["Sc", "2h", "1/3", "2/3", 0.1773], ["In", "1a", 0, 0, 0], ["Ge", "1d", "1/3", "2/3", 0.5], ["N", "2i", "2/3", "1/3", 0.2615]], "relaxed_in": "r²SCAN", "starting_structure": "a calculated one from the Open Quantum Materials Database"}, "ground_state": {"method": "r²SCAN", "program": "dft", "energy_above_hull_meV_per_atom": 81, "magnetic_order": "none"}, "notes_on_the_results": {"notes": ["A reflectance is a flat surface's at normal incidence, and the colour is that of its mirror reflection in daylight. They and ε are means over polarisations. The film is free-standing, and the sunlight is AM1.5G. The sphere is far smaller than the wavelength, and a value for a range is a mean over photon energy.", "The crystal is so anisotropic that the film is calculated from the whole tensor of ε, and not from its mean. The film's value is the daylight that passes through flat grains which are much wider than the wavelength, averaged over all their orientations, for unpolarised light that falls face on. A single crystal 10 nm thick would pass 31 to 37%, depending on its orientation. A film whose grains are far smaller than its thickness would pass 34%, by Bruggeman's effective medium. We haven't tested either model of the grains against a measured film, and grains of a size between them can give a value outside both.", "The free electrons' plasma energy is 3.97 eV (4.8 across c and 1.2 along c). The plasmon is given for light polarised across c, where the crystal conducts best. That polarisation's ε₁ first rises through zero at 0.81 eV, but with an ε₂ of 21 that is too damped to count as a plasmon. The lowest zero that is sharp, or has little loss, is the plasmon at 13.36 eV.", "Up to 8 eV, the mean ε₂ of the transitions between bands has local peaks of 40 at 1.2 eV and 8.7 at 4.7 eV. For light polarised across c, the ε₂ of the transitions between bands is already over 1 at 0.3 eV, the lowest energy that is looked at, so no onset is given. A clear window, in which it stays under 1 just above the plasmon, is looked for only where the plasmon lies under 5 eV.", "At 633 nm, by axis, ε is −8.1 + 13i across c and 12 + 9.2i along c. Depending on the polarisation, it reflects 62% across c and 38% along c, a contrast of 25 points by the unrounded values.", "The absorption of a small sphere of it in water has no strong, clear peak between 0.5 and 5 eV, but rises to 51 μm² per μm³ by 5 eV. The sphere's plasmon needs ε₁ near −3.5 and a small ε₂.", "From 0.32 eV to 0.56 eV the crystal is hyperbolic: ε₁ is negative for one polarisation and positive for another, and in both larger in size than ε₂. The loss matters least at 0.41 eV, where ε is −94 + 63i across c and 24 + 17i along c. Its lower end is set by the positive ε₁, and just beyond it ε is 17 + 17i along c. Its upper end is set by the positive ε₁, and just beyond it ε is 24 + 25i along c."]}, "run_times": {"this_property": ["r²SCAN single point with independent-particle optics (8 atoms, 507 k-points, 102 bands, k·p interpolation between the k-points): 64 s on 4 vCPUs (AMD EPYC)."]}}